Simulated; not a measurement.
{"formula": "Hf2Ga2Al", "space_group": "Fdd2", "property": "electric field gradients and quadrupole couplings", "method": {"name": "r²SCAN", "program": "dft", "known_error": "In our tests on 74 crystals, 83 quadrupole couplings of various elements lay typically 10% from the measured ones, and within 25% four times in five, though small ones can be far off."}, "notes": ["The gradients are for atoms at rest. Vzz is the tensor's principal value of largest size. A coupling is the size of eQVzz/h, for the isotope's tabulated quadrupole moment Q (Stone, IAEA, INDC(NDS)-0833, 2021).", "Spin–orbit coupling is left out, which can move the gradients at and beside Hf. In our tests it moved some heavy elements' by next to nothing, and Bi's in Bi₂Se₃ by over half."], "caution": "Some of these results are doubtful; see the notes after them.", "values": {"sites": {"Hf": {"Vzz_1e21_V_per_m2": -7.2, "asymmetry": 0.8, "isotope": "177Hf", "quadrupole_coupling_size_MHz": 587, "highest_NQR_line_MHz": 117}, "Ga": {"Vzz_1e21_V_per_m2": 6.89, "asymmetry": 0.52, "isotope": "69Ga", "quadrupole_coupling_size_MHz": 28.5, "highest_NQR_line_MHz": 14.9}, "Al": {"Vzz_1e21_V_per_m2": 1.0, "asymmetry": 0.64, "Vzz_axis": "along c", "isotope": "27Al", "quadrupole_coupling_size_MHz": 3.55, "highest_NQR_line_MHz": 0.998}}}, "structure": {"cell": {"a": 9.332, "b": 13.925, "c": 5.378}, "sites": [["Hf", "16b", 0.074, 0.1983, 0], ["Ga", "16b", 0.0708, 0.1198, 0.5129], ["Al", "8a", 0, 0, 0.1618]], "relaxed_in": "r²SCAN", "starting_structure": "a calculated one, made by putting other elements into a structure from the Materials Project or the Crystallography Open Database and relaxing it with the learned potential PET-OMat"}, "ground_state": {"method": "r²SCAN", "program": "dft", "energy_above_hull_meV_per_atom": 0, "magnetic_order": "none"}, "notes_on_the_results": {"notes": ["By Löwdin's projections, Al's p orbital along the axis of Vzz holds 0.74 electrons, and the two across it 0.75 each on average. These counts move charge from anions to cations, so they compare only between sites with like neighbours, and to about 0.03 electron. In our tests an imbalance of under 0.2 electron followed the gradient poorly.", "At Hf and Ga, a coarser mesh of k-points may change the gradient by up to a quarter, or by 0.04 × 10²¹ V/m² where it is small."]}, "run_times": {"this_property": ["r²SCAN single point with electric field gradients, 2 runs (10 atoms): 28 s (1,152 k-points) and 51 s (2,592 k-points) on 16 vCPUs (AMD EPYC).", "r²SCAN single point (10 atoms, 600 k-points): 92 s on 4 vCPUs (AMD EPYC).", "Together these used 27 vCPU-minutes."]}}